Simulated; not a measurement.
{"series": "SiF2I* → SiF2* + I*, on the clean faces of conductors", "what_changes": "the face", "about": "These values are gathered from the members' own records, and the series may have further members that aren't given here. A pair of members is compared in the methods that have both. The methods disagree on it if two put it in opposite orders, each by more than any stated margin, and it's otherwise too close to tell if one is within that margin. Signs are counted likewise. A percentage is null where the mean size is within the margin. Agreement between methods doesn't show that they're right.", "quantities": [{"quantity": "the reaction's energy, in eV", "methods_and_checks": ["Plane-wave PAW DFT. rev-vdW-DF2 made the structures and vibrations, from starts that learned potentials proposed, and r²SCAN+rVV10, optB88-vdW and RPBE are single points on those structures. optB88-vdW is close kin to rev-vdW-DF2, so their agreement shows little, and RPBE has no dispersion, so it binds large fragments too weakly. A star marks what is adsorbed. Each fragment is alone in its cell on a clean face, where a film that grows is crowded and rough. Energies are electronic, with no zero-point energy unless they say so. Against 9 binding energies of H, O and small molecules on Ru, Rh and Ir, derived from measurements, the mean absolute error was 0.33 eV (29% of the mean size) in rev-vdW-DF2, 0.49 (43%) in r²SCAN+rVV10, 0.33 (29%) in optB88-vdW and 0.29 (25%) in RPBE. In rev-vdW-DF2, all of them were too strong. RPBE's error is mostly that of NH₃ and two alkanes, which it binds too weakly or not at all. In rev-vdW-DF2, 7 differences between them of over 0.2 eV (0.61 on average) were 25% off, and 100% had the right sign. So rev-vdW-DF2 missed our pass mark (0.2 eV and 25%, with differences under 50% off and 85% right in sign). Trends between faces are barely tested. No measured case had a halogen, a precursor or a large ligand, or was on Mo or a compound."], "members": [{"member": "C49-TiSi₂(021)", "note": "SiF2I* has a pose 0.14 eV lower in rev-vdW-DF2 that counts as broken, though its Si–I distance is only 3.43 Å, so its energy depends on where a bond is taken to end.", "rev-vdW-DF2": -0.74, "r²SCAN+rVV10": -0.82, "optB88-vdW": -0.62, "RPBE": -0.54}, {"member": "C54-TiSi₂(111)", "rev-vdW-DF2": -0.09, "r²SCAN+rVV10": -0.09, "optB88-vdW": -0.05, "RPBE": -0.03}, {"member": "C54-TiSi₂(131)", "rev-vdW-DF2": -0.42, "optB88-vdW": -0.44, "RPBE": -0.54}, {"member": "CoSi(100)", "rev-vdW-DF2": 0.18, "r²SCAN+rVV10": 0.17, "optB88-vdW": 0.19, "RPBE": 0.1}, {"member": "CoSi₂(110)", "rev-vdW-DF2": 0.07, "r²SCAN+rVV10": -0.07, "optB88-vdW": 0.1, "RPBE": 0.15}, {"member": "CoSi₂(111)", "rev-vdW-DF2": -0.27, "r²SCAN+rVV10": -0.43, "optB88-vdW": -0.19, "RPBE": -0.22}, {"member": "CsCl-type RuSi(110)", "rev-vdW-DF2": -0.12, "r²SCAN+rVV10": -0.09, "optB88-vdW": -0.05, "RPBE": -0.05}, {"member": "HfSi(210)", "rev-vdW-DF2": 0.04, "r²SCAN+rVV10": 0.04, "optB88-vdW": 0.02, "RPBE": -0.06}, {"member": "IrSi(011)", "rev-vdW-DF2": -0.55, "r²SCAN+rVV10": -0.64, "optB88-vdW": -0.51, "RPBE": -0.62}, {"member": "MnP-type RhSi(011)", "rev-vdW-DF2": -0.46, "r²SCAN+rVV10": -0.44, "optB88-vdW": -0.41, "RPBE": -0.3}, {"member": "Mo₃Si(110)", "rev-vdW-DF2": 0.2, "r²SCAN+rVV10": 0.18, "optB88-vdW": 0.22, "RPBE": 0.17}, {"member": "Mo₅Si₃(110)", "rev-vdW-DF2": -1.02, "r²SCAN+rVV10": -1.06, "optB88-vdW": -1.02, "RPBE": -0.98}, {"member": "NbSi₂(10-12)", "rev-vdW-DF2": -0.35, "r²SCAN+rVV10": -0.44, "optB88-vdW": -0.33, "RPBE": -0.4}, {"member": "NiSi(010)", "rev-vdW-DF2": -0.56, "r²SCAN+rVV10": -0.68, "optB88-vdW": -0.51, "RPBE": -0.51}, {"member": "NiSi(111)", "rev-vdW-DF2": -0.51, "r²SCAN+rVV10": -0.59, "optB88-vdW": -0.55, "RPBE": -0.61}, {"member": "NiSi₂(111)", "rev-vdW-DF2": 0.03, "r²SCAN+rVV10": 0.09, "optB88-vdW": 0.04, "RPBE": 0.05}, {"member": "PtSi(011)", "rev-vdW-DF2": -0.44, "r²SCAN+rVV10": -0.44, "optB88-vdW": -0.4, "RPBE": -0.26}, {"member": "TaSi₂(10-12)", "note": "I* moves an atom of the slab by 1.39 Å, so it doesn't simply lie on the face as that was cut.", "rev-vdW-DF2": -0.28, "r²SCAN+rVV10": -0.33, "optB88-vdW": -0.28, "RPBE": -0.14}, {"member": "Ti₅Si₃(0001)", "note": "SiF2I* has no spin in r²SCAN+rVV10, which would make the slab a stronger magnet. Its energy includes rev-vdW-DF2's change with spin less the clean slab's, of -0.01 eV. SiF2I* had the program's warning on its electronic state: unconfirmed state. SiF2* has no spin in r²SCAN+rVV10, which would make the slab a stronger magnet. Its energy includes rev-vdW-DF2's change with spin less the clean slab's, of -0.01 eV. SiF2* had the program's warning on its electronic state: unconfirmed state. I* has no spin in r²SCAN+rVV10, which would make the slab a stronger magnet. Its energy includes rev-vdW-DF2's change with spin less the clean slab's, of -0.03 eV. I* had the program's warning on its electronic state: unconfirmed state.", "rev-vdW-DF2": -1.37, "r²SCAN+rVV10": -1.36, "optB88-vdW": -1.35, "RPBE": -1.08}, {"member": "ZrSi₂(021)", "rev-vdW-DF2": -0.88, "r²SCAN+rVV10": -0.97, "optB88-vdW": -0.79, "RPBE": -0.83}, {"member": "hexagonal MoSi₂(10-11)", "note": "I* moves an atom of the slab by 0.85 Å, so it doesn't simply lie on the face as that was cut.", "r²SCAN+rVV10": -0.72, "optB88-vdW": -0.61, "RPBE": -0.55}, {"member": "tetragonal MoSi₂(110)", "rev-vdW-DF2": 0.16, "r²SCAN+rVV10": 0.19, "optB88-vdW": 0.15, "RPBE": 0.1}, {"member": "tetragonal MoSi₂(112)", "rev-vdW-DF2": -0.29, "r²SCAN+rVV10": -0.35, "optB88-vdW": -0.24, "RPBE": -0.17}, {"member": "tetragonal WSi₂(112)", "rev-vdW-DF2": -0.38, "r²SCAN+rVV10": -0.48, "optB88-vdW": -0.32, "RPBE": -0.24}, {"member": "δ-Ni₂Si(100)", "note": "SiF2I* is 0.28 eV higher in rev-vdW-DF2 in the lowest pose found with no bond past the usual limit.", "rev-vdW-DF2": -0.14, "r²SCAN+rVV10": -0.17, "optB88-vdW": -0.12, "RPBE": -0.15}]}, {"quantity": "the barrier, as the rise from the reactants to the highest of them, the top and the products, in eV"}]}